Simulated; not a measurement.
{"formula": "C10H8CdN6S2", "space_group": "Cmce", "property": "one free layer's structure and bands, and the energy to peel it off the crystal", "method": {"name": "r²SCAN+rVV10, with HSE06 for the gap that is marked so", "program": "dft", "known_error": "In our tests its exfoliation energies lay within the wide scatter of measurements for three crystals and 35% under the one measurement for a fourth, the gaps of 11 monolayers were on average a fifth narrower than tunnelling spectra give on a substrate (which itself narrows them), and the ionisation energies of three dichalcogenides were within 0.15 eV of the usual values on a substrate, so that with the narrow gaps their affinities came out 0.4 to 0.6 eV too large, while wide-gap BN's ionisation energy was 1.5 eV too small. Those tests were all without HSE06."}, "notes": ["X lies along the layer's a, and Y along its b.", "The layer's values leave out spin–orbit coupling.", "The shortest contact between the crystal's layers is H–H.", "The layer was relaxed with about 14 Å of vacuum between its images, keeping its symmetry, and wasn't tested for distortions or unstable vibrations. Its cell is converged to about 0.3% by its stress, with any steps made between relaxations in fixed cells.", "The space group and the ground state are the bulk crystal's, as are the sizes of the errors in the later notes, though their warnings about the method hold for the layer too.", "The remaining notes are on the crystal's structure and ground state.", "The gap in r²SCAN+rVV10 is typically 20 to 30% too narrow, by our tests."], "caution": "Some of these results are doubtful; see the notes after them.", "values": {"exfoliation_energy_meV_per_Å2": 20.6, "exfoliation_energy_meV_per_atom": 33, "layer_band_gap_eV": 2.22, "layer_gap_is_direct": null, "layer_least_direct_gap_eV": 2.27, "layer_least_direct_gap_at": "a point 0.8 of the way from Γ to X", "layer_band_gap_hse06_eV": 3.08, "layer_ionisation_energy_eV": 5.08, "layer_electron_affinity_eV": 2.86, "layer_magnetic_order": "none", "layer_thickness_between_outermost_nuclei_Å": 8.54, "layer_strain_when_freed_percent": {"least": -0.7, "greatest": 1.2}, "layer_spacing_in_the_crystal_Å": 7.49, "shortest_contact_between_layers_Å": 2.65}, "structure": {"free_layer": {"layer_group_in_its_standard_setting": "pman", "cell": {"a": 8.68, "b": 9.911, "gamma": 90.0}, "columns": ["element", "x", "y", "height_Å"], "atoms": [["Cd", 0.0, 0.0, 0.0], ["Cd", 0.5, 0.5, 0.0], ["C", 0.25, 0.25, -3.189], ["C", 0.25, 0.75, -3.189], ["C", 0.1449, 0.1749, -2.466], ["C", 0.1449, 0.8251, -2.466], ["C", 0.3551, 0.3251, -2.466], ["C", 0.3551, 0.6749, -2.466], ["C", 0.7081, 0.0, -1.949], ["C", 0.7919, 0.5, -1.949], ["C", 0.25, 0.25, -0.514], ["C", 0.25, 0.75, -0.514], ["C", 0.75, 0.25, 0.514], ["C", 0.75, 0.75, 0.514], ["C", 0.2081, 0.5, 1.949], ["C", 0.2919, 0.0, 1.949], ["C", 0.6449, 0.3251, 2.466], ["C", 0.6449, 0.6749, 2.466], ["C", 0.8551, 0.1749, 2.466], ["C", 0.8551, 0.8251, 2.466], ["C", 0.75, 0.25, 3.189], ["C", 0.75, 0.75, 3.189], ["N", 0.6568, 0.5, -1.772], ["N", 0.8432, 0.0, -1.772], ["N", 0.1488, 0.1707, -1.13], ["N", 0.1488, 0.8293, -1.13], ["N", 0.3512, 0.3293, -1.13], ["N", 0.3512, 0.6707, -1.13], ["N", 0.6488, 0.3293, 1.13], ["N", 0.6488, 0.6707, 1.13], ["N", 0.8512, 0.1707, 1.13], ["N", 0.8512, 0.8293, 1.13], ["N", 0.1568, 0.0, 1.772], ["N", 0.3432, 0.5, 1.772], ["H", 0.25, 0.25, -4.27], ["H", 0.25, 0.75, -4.27], ["H", 0.0545, 0.1161, -2.936], ["H", 0.0545, 0.8839, -2.936], ["H", 0.4455, 0.3839, -2.936], ["H", 0.4455, 0.6161, -2.936], ["H", 0.75, 0.25, -0.571], ["H", 0.75, 0.75, -0.571], ["H", 0.25, 0.25, 0.571], ["H", 0.25, 0.75, 0.571], ["H", 0.5545, 0.3839, 2.936], ["H", 0.5545, 0.6161, 2.936], ["H", 0.9455, 0.1161, 2.936], ["H", 0.9455, 0.8839, 2.936], ["H", 0.75, 0.25, 4.27], ["H", 0.75, 0.75, 4.27], ["S", 0.5254, 0.0, -2.209], ["S", 0.9746, 0.5, -2.209], ["S", 0.0254, 0.5, 2.209], ["S", 0.4746, 0.0, 2.209]], "relaxed_in": "r²SCAN+rVV10"}, "bulk_crystal": {"cell": {"a": 9.979, "b": 14.988, "c": 8.576}, "sites": [["Cd", "4a", 0, 0, 0], ["C", "8e", 0.25, 0.0363, 0.25], ["C", "8e", 0.25, 0.2147, 0.25], ["C", "8f", 0, 0.1217, 0.6983], ["C", "16g", 0.1719, 0.1665, 0.1468], ["N", "8f", 0, 0.1167, 0.8363], ["N", "16g", 0.1687, 0.0772, 0.1501], ["H", "8e", 0.25, 0.2868, 0.25], ["H", "8e", 0.25, 0.4639, 0.25], ["H", "16g", 0.1102, 0.1991, 0.0596], ["S", "8f", 0, 0.1307, 0.5114]], "relaxed_in": "r²SCAN+rVV10", "starting_structure": "a measured one from the Crystallography Open Database"}}, "ground_state": {"method": "r²SCAN+rVV10", "program": "dft", "energy_above_hull_meV_per_atom": 245, "magnetic_order": "none"}, "notes_on_the_results": {"notes": ["The layer's gap comes out indirect, with its valence top at S and its conduction bottom at Γ, but by under 0.1 eV, too little for the method to settle.", "In HSE06, by the DFT code, at the same positions and without spin–orbit coupling, the layer's gap is 3.08 eV, direct or nearly so. The crystal's gap in HSE06 is 3.15 eV."]}, "run_times": {"this_property": ["r²SCAN+rVV10 single point, 5 runs (54 atoms): from 9 s (36 k-points) to 19 s (9 k-points, cell with vacuum) on 16 vCPUs (AMD EPYC), summing to 72 s.", "r²SCAN+rVV10 relaxation in a fixed cell, 4 runs (54 atoms, 9 k-points, cell with vacuum): from 23 s (6 steps) to 32 s (7 steps) on 16 vCPUs (AMD EPYC), summing to 1.8 min.", "r²SCAN+rVV10 single point with band energies, 3 runs (54 atoms, 9 k-points, cell with vacuum): from 29 s (bands at 16 k-points) to 41 s (bands at 27 k-points) on 16 vCPUs (AMD EPYC), summing to 1.8 min.", "HSE06 single point with band energies, 2 runs (54 atoms): 39 s (3×3×3 k-mesh, bands at 4 k-points) and 46 s (4 k-points, bands at 3 k-points, cell with vacuum) on 32 vCPUs (AMD EPYC).", "Together these used 2.0 vCPU-hours."]}}